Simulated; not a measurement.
{"formula": "BP", "space_group": "F-43m", "property": "a dopant's or impurity's charge states, levels and formation energy", "of": {"defect": "C on P's site"}, "series": ["Guests on P's site in BP (F-43m)", "C on P's site in different crystals"], "results": {"r²SCAN": {"method": {"name": "r²SCAN supercell at one k-point, searched from several starting structures in PBEsol, corrected for its size, and set against HSE06's band edges, with the energies of the states that are stable or nearly so from a larger supercell of 128 atoms at four k-points", "program": "VASP 6.6.1 for the supercells and the alignment of the band edges, and our DFT code for the host's permittivities, gap in HSE06 and competing phases, with our own scripts for the search, the relaxations and the size correction", "known_error": "As it's run here, 23 levels of single acceptors were 0.20 eV from measured ones on average, or 48% of their mean depth, and mostly too deep. It gave no value for 1 more, which may be the harder ones. The tests of the method as it's run here weren't blind: the calculation, and our rules for which values count, were refined after results on those cases had been seen, though nothing was fitted to them. With earlier builds and no larger supercell, a blind test missed our pass mark on 15 acceptors, whose depths were 0.20 eV from measured ones on average (75% of the mean depth), and mostly too large. Formation energies were checked only for 8 interstitial 3d metals in Si, and were 0.43 eV (16%) from measured ones on average, and mostly too low.", "formation_energies": "They are VASP's, all lowered by 0.03 eV, which is our DFT code's difference from it on single points at a charge of −1, each with its own elements. That is because VASP's PAW files here are lighter."}, "values": {"host_band_gap_in_HSE06_eV": 1.96, "stable_charges": [0, -1], "transition_levels": [{"charges": "0/-1", "rests_on": "a hydrogen-like model with r²SCAN's band mass", "above_valence_band_eV": 0.1, "below_conduction_band_eV": 1.86, "kind": "shallow acceptor"}], "formation_energy_with_fermi_level_at_valence_band_top_eV": {"0": 2.36, "-1": 2.46}, "formation_energy_with_fermi_level_in_mid_gap_eV": 1.48, "growth_for_these_energies": {"favours_the_defect": "most", "chemical_potentials_from_elements_at_0_K_eV": {"C": 0.0, "P": -0.7}, "in_equilibrium_with": ["elemental C", "solid B₆P from the Materials Project"]}}, "bader_charges": {"method": "Bader's partition of r²SCAN's density in our DFT code, on VASP's structures and spins, in units of e. They are usually much smaller than formal charges.", "by_the_cell's_charge": {"−1": {"guest": -1.88, "atom_that_it_replaces": -0.67, "nearest_neighbours": [{"element": "B", "count": 4, "mean_charge": 0.99, "in_the_perfect_crystal": 0.67}]}}}, "second_code": {"method": "Our DFT code repeated the stable states in r²SCAN as single points on VASP's structures and spins, with its own PAW files and its own energies of the elements. It then searched each for a lower electronic state, with the spin free and the atoms held. The structures, the band edges, any change in a larger supercell and any hydrogen-like estimate are taken from the first calculation, so those aren't checked.", "formation_energy_from_the_elements_in_mid_gap": {"VASP_eV": 2.21, "dft_eV": 2.18, "difference_as_percent": -1.4}, "search_by_charge": {"−1": "It found no state more than 0.05 eV lower."}}}, "HSE06": {"method": {"name": "HSE06 supercell at one k-point, with the atoms relaxed from where r²SCAN left them after a search in PBEsol, and corrected for its size, with r²SCAN's changes of energy in a larger supercell of 128 atoms at four k-points", "program": "Our DFT code, after the semilocal runs in VASP 6.6.1, with our own scripts for the search, the relaxations and the size correction", "known_error": "As it's run here, 22 levels of single acceptors were 0.12 eV from measured ones on average, or 29% of their mean depth. It gave no value for 2 more, which may be the harder ones. The tests of the method as it's run here weren't blind: the calculation, and our rules for which values count, were refined after results on those cases had been seen, though nothing was fitted to them."}, "values": {"host_band_gap_eV": 1.96, "stable_charges": [0, -1], "transition_levels": [{"charges": "0/-1", "rests_on": "a hydrogen-like model with r²SCAN's band mass", "above_valence_band_eV": 0.1, "below_conduction_band_eV": 1.86, "kind": "shallow acceptor"}]}}, "DD-RSH-CAM": {"method": {"name": "DD-RSH-CAM supercell at one k-point, with the atoms relaxed from where r²SCAN left them after a search in PBEsol, and corrected for its size, with r²SCAN's changes of energy in a larger supercell of 128 atoms at four k-points", "program": "Our DFT code, after the semilocal runs in VASP 6.6.1, with our own scripts for the search, the relaxations and the size correction", "known_error": "As it's run here, 20 levels of single acceptors were 0.53 eV from measured ones on average, or 122% of their mean depth, and mostly too deep. We count that as a miss. It gave no value for 4 more, which may be the harder ones. The tests of the method as it's run here weren't blind: the calculation, and our rules for which values count, were refined after results on those cases had been seen, though nothing was fitted to them."}, "values": {"stable_charges": null, "transition_levels": null}}}, "agreement": "The functionals r²SCAN and HSE06 agree that this defect can turn negative (an acceptor level), and that it is stable at a charge of 0 and −1. A level counts here however deep it is, and needn't dope the crystal. The defect has no settled list of charges in DD-RSH-CAM. The one level that can be compared is (0/−1): r²SCAN and HSE06 make it shallow by the same hydrogen-like model, and differ by under 1% of the gap. Levels that aren't settled in DD-RSH-CAM are left out of this comparison, and may differ more. These results aren't independent: the hybrids start from r²SCAN's structures and spins, or from each other's, and try no other charge, and r²SCAN takes HSE06's band edges.", "formation_energy_from_the_elements_in_mid_gap": {"about": "The guest comes from its element at 0 K, and any atom that it replaces returns to its own, so no compound limits their chemical potentials. The Fermi level is in the middle of HSE06's gap, and each method has its own lowest charge there. The elements have r²SCAN's structures and magnetic orders in each method, but for weak moments and moves worth under 0.05 eV, and any change that r²SCAN found in a larger supercell is added in each. Unless it's noted otherwise, the r²SCAN and rev-vdW-DF2 values are VASP's, shifted by our DFT code's difference from it on single points in r²SCAN. The HSE06 value comes from the same code and supercells as its levels, with no dispersion forces. The rev-vdW-DF2 value comes from single points in VASP on r²SCAN's structures and spins, at each charge within 0.5 eV of the lowest in r²SCAN. HSE06's and rev-vdW-DF2's formation energies haven't been checked against measurements.", "r²SCAN": {"program": "VASP, shifted towards our DFT code", "charge": -1, "energy_eV": 2.18}, "HSE06": {"program": "our DFT code", "charge": -1, "energy_eV": 2.29, "by_charge_with_fermi_level_at_valence_band_top_eV": {"−1": 3.27}}, "rev-vdW-DF2": {"program": "VASP, shifted towards our DFT code", "charge": -1, "energy_eV": 1.81}, "agreement": {"on_the_sign": "they agree", "spread_eV": 0.48, "spread_as_percent_of_the_mean_size": 23}}, "explaining_quantities": {"about": "These are for the first supercell, and the charges that came out stable, except those whose energy is only an estimate. Each functional relaxes from the last one's structure, and stops once it's predicted to gain under 8 meV more (16 in r²SCAN, after its first step), so distances may be a few hundredths of an Å off its own minimum, or still the last one's. One k-point can split bonds that should be equal, by as much as 6% for a soft centre in a narrow gap, and so a splitting of that size doesn't show a real distortion. A guest's move off its site may be false too. Orbitals are Kohn–Sham ones at the supercell's one k-point, which misses the band edges, and count from that functional's own valence-band top with no correction for the cell's charge, so they aren't transition levels. The nearest atoms needn't all be bonded.", "host_band_edges_on_r²SCAN's_structure_with_the_mean_potentials_aligned": {"r²SCAN": {"valence_band_top_eV": 0.0, "conduction_band_bottom_eV": 1.44}, "HSE06": {"valence_band_top_eV": -0.38, "conduction_band_bottom_eV": 1.58}}, "host_static_permittivity_in_r²SCAN_principal_values": [8.8, 8.8, 8.8], "r²SCAN": {"moments_and_shares": "within VASP's atomic spheres", "nearest_atoms_of_the_replaced_atom_Å": {"B": [1.96, 1.96, 1.97, 1.97]}, "by_charge": {"-1": {"no_atom_moved_in_this_functional": true, "nearest_atoms_Å": {"B": [1.71, 1.71, 1.73, 1.74]}, "guest_off_its_site_Å": 0.02, "largest_move_of_a_host_atom_Å": 0.25, "the_cell's_moment_μB": 0, "highest_filled_orbital": {"eV": -0.14, "percent_on_the_guest": 3}, "lowest_empty_orbital": {"eV": 2.13, "percent_on_the_guest": 1}}}}, "HSE06": {"moments_and_shares": "Hirshfeld's and Voronoi's, in our DFT code", "nearest_atoms_of_the_replaced_atom_Å": {"B": [1.96, 1.96, 1.97, 1.97]}, "by_charge": {"-1": {"no_atom_moved_in_this_functional": true, "nearest_atoms_Å": {"B": [1.71, 1.71, 1.73, 1.74]}, "guest_off_its_site_Å": 0.02, "largest_move_of_a_host_atom_Å": 0.25, "the_cell's_moment_μB": 0, "highest_filled_orbital": {"eV": -0.22, "percent_on_the_guest": 3}, "lowest_empty_orbital": {"eV": 2.68, "percent_on_the_guest": 1}}}}, "DD-RSH-CAM": {"moments_and_shares": "Hirshfeld's and Voronoi's, in our DFT code", "nearest_atoms_of_the_replaced_atom_Å": {"B": [1.96, 1.96, 1.97, 1.97]}, "by_charge": {"+1": {"is_settled": false, "no_atom_moved_in_this_functional": true, "nearest_atoms_Å": {"B": [1.7, 1.7, 1.74, 1.75]}, "guest_off_its_site_Å": 0.03, "largest_move_of_a_host_atom_Å": 0.25, "the_cell's_moment_μB": 0, "highest_filled_orbital": {"eV": -0.97, "percent_on_the_guest": 4}, "lowest_empty_orbital": {"eV": 0.54, "percent_on_the_guest": 3}}, "-1": {"is_settled": false, "no_atom_moved_in_this_functional": true, "nearest_atoms_Å": {"B": [1.71, 1.71, 1.73, 1.74]}, "guest_off_its_site_Å": 0.02, "largest_move_of_a_host_atom_Å": 0.25, "the_cell's_moment_μB": 0, "highest_filled_orbital": {"eV": -0.21, "percent_on_the_guest": 3}, "lowest_empty_orbital": {"eV": 2.67, "percent_on_the_guest": 1}}}}}, "structure": {"host": {"relaxed_in": "r²SCAN", "relaxed_by": "our DFT code", "cell": {"a": 4.536}, "sites": [["B", "4a", 0, 0, 0], ["P", "4c", 0.25, 0.25, 0.25]], "starting_structure": "a measured one from the Crystallography Open Database"}, "defect_in_r²SCAN": {"supercell_vectors_Å": [[-6.804, 0.0, 6.804], [0.0, 6.804, 6.804], [-6.804, 6.804, 0.0]], "the_16_nearest_atoms_from_the_guest_by_charge_Å": {"-1": [["B", 1.0, 1.0, -0.97], ["B", -1.0, -1.0, -0.97], ["B", 0.99, -0.99, 1.02], ["B", -0.99, 0.99, 1.02], ["P", 2.24, 0.0, -2.22], ["P", -0.01, -2.24, -2.22], ["P", 0.0, 2.24, -2.22], ["P", -2.24, 0.0, -2.22], ["P", 2.24, -2.24, 0.02], ["P", -2.24, 2.24, 0.02], ["P", 2.24, 2.24, 0.02], ["P", -2.24, -2.24, 0.02], ["P", 0.0, 2.23, 2.25], ["P", 2.23, 0.0, 2.25], ["P", 0.0, -2.23, 2.26], ["P", -2.24, 0.0, 2.25]]}}}, "notes": {"on all the methods": ["Charges from +1 to −1 were calculated, in a supercell of 54 atoms whose images lie 9.6 Å apart. There, at one mean-value k-point, away from Γ, VASP relaxed 16 defect structures with PBEsol, and then, with r²SCAN, the best at each charge that the defect held. A relaxation stops, often at its first step in the second functional, once it is predicted to gain under 4 meV more in the first or 8 meV in the second (16 after its first step), and that gain is counted. One that runs out of steps may have up to 50 meV left. The size correction (after Kumagai and Oba) uses a static permittivity of 8.8. Of the structures in PBEsol, 8 began from random distortions, at charges of +1 and −1. Where PBEsol left other forms near the best there, the lowest few were relaxed in r²SCAN too. That stage found no clearly lower state that is counted.", "Every value leaves out spin–orbit coupling, which in r²SCAN hardly changes the host's gap.", "The host was relaxed with its symmetry kept. On a coarser k-mesh that both codes took, VASP's gap with the supercell's PAW files differs from our DFT code's in HSE06 by −0.009 eV (−0.5%), and in DD-RSH-CAM by +0.012 eV (+0.6%).", "DD-RSH-CAM's share of exact exchange comes from the electronic permittivity in r²SCAN, and wasn't made self-consistent. Fitted to the screening in the random-phase approximation on r²SCAN's bands, its inverse range is 1.42 Å⁻¹.", "The search can still miss a lower structure. In 91 settled defects of a random sample, twelve further random starting structures at each charge that they held lowered the least energy at some Fermi level by over 0.1 eV in 11, in r²SCAN's first supercell. The median of those falls was 0.4 eV (17% of the gap), and the largest 1.9 eV. Counting unstable charges too, 27 of 424 states fell by over 0.1 eV. This record's values include no such further random structures.", "To scale any error here, 0.1 eV is 5.1% of this crystal's gap in HSE06. The tests and other runs of ours that the methods' notes cite mostly used earlier builds of the programs."], "on r²SCAN": ["Aligned by the mean electrostatic potential, HSE06's valence-band top lies 0.38 eV below r²SCAN's, and its conduction-band bottom 0.14 eV above r²SCAN's, whose gap is 1.44 eV with the supercell's settings. Unless it is said below, a deep level stays put while those edges move, so its depth changes by that edge's shift.", "With r²SCAN, VASP also relaxed the states that are stable or nearly so in a larger supercell, of 128 atoms whose images lie 12.8 Å apart, and corrected them likewise. That changed their energies by −0.17 eV at +1 and −0.10 eV at −1. In that cell they and the perfect crystal were last relaxed with four k-points in place of one, which by itself changed their energies by up to 0.01 eV, except that a state with a trapped or a widely spread carrier kept one, and takes that change from a state without it. The results include those changes, while the structures are the first cell's. Any other charge takes the change of the nearest one that was repeated. Counting from the valence-band top, the first cell alone gave (0/−1) shallow, about 0.1 eV from the valence-band top by a hydrogen-like model.", "The level (0/−1) is shallow: no deeper state of its hole was found by a search that began in PBEsol, and a hydrogen-like model with a calculated band mass of 0.6 free-electron masses binds it by roughly 0.1 eV.", "At a charge of −1, it has 4 B at 1.72 Å, where P had 4 B at 1.96 Å.", "With the Fermi level at the valence-band top, the formation energy is 2.41 eV at a charge of +1. By these runs that charge is never stable, and in a larger cell the defect may not keep it.", "The chemical potentials rest on energies at 0 K in r²SCAN, by our DFT code, of the elements, the host and any competing phases, each relaxed within its symmetry and searched for lower magnetic states in small cells. Those phases were picked from lists of known and predicted crystals by earlier calculations and learned potentials' estimates, so one may have been missed. Unmeasured cells that seem to be only the host with a little of the guest weren't counted.", "Only the nearest neighbours are listed, so longer bonds may be left out."], "on HSE06": ["Our DFT code then relaxed the perfect cell and three of the defect's structures in HSE06, on the same lattice. The perfect cell's atoms hardly moved. The valence-band top is the perfect cell's highest level, moved by HSE06's step from its k-point to the true top, and the gap of 2.0 eV is HSE06's by our DFT code.", "At each structure's end our DFT code searched for a lower electronic state, with the net spin free. The atoms were held in that search, so it can miss a state that is lower only once they have moved. For the states that count it found none more than 0.03 eV lower.", "With r²SCAN, VASP also relaxed the states that are stable or nearly so in a larger supercell, of 128 atoms whose images lie 12.8 Å apart, and corrected them likewise. That changed their energies by −0.17 eV at +1 and −0.10 eV at −1. In that cell they and the perfect crystal were last relaxed with four k-points in place of one, which by itself changed their energies by up to 0.01 eV, except that a state with a trapped or a widely spread carrier kept one, and takes that change from a state without it. HSE06 wasn't run in that cell, and its energies at those charges are given the same changes. Any other charge takes the change of the nearest one that was repeated.", "As the Fermi level rises through the gap, the defect's charge goes from 0 to −1. (0/−1) is shallow: no deeper state of its hole was found, and a hydrogen-like model with a calculated band mass of 0.6 free-electron masses binds it by roughly 0.1 eV. No positive state was found to be stable in the gap.", "Counting from the valence-band top, the study from r²SCAN's energies, in the same gap, has (0/−1) shallow, about 0.1 eV from the valence-band top by a hydrogen-like model.", "At a charge of −1, it has 4 B at 1.72 Å, where P had 4 B at 1.96 Å.", "In HSE06 some of the charge is in a band at a charge of +1 and 0, so those are left out.", "The defect's own relaxation in HSE06 gained 0.00 eV at −1.", "These further numbers aren't settled. States at a charge of +1 and 0 aren't counted, since some of the charge is in a band. If they are counted, then by HSE06's own states, at +1, 0 and −1, (+1/0) lies 0.00 eV above the valence-band top, and (0/−1) lies 0.25 eV above the valence-band top. The energy of so spread a hole depends on the cell. At its one k-point, the perfect crystal's highest filled level lies 0.38 eV below the valence-band top, and the hole gains up to 0.21 eV by exchange with itself.", "A shallow level's depth isn't the hybrid's own, since the model takes the mass and permittivity that the study in r²SCAN used.", "Only the nearest neighbours are listed, so longer bonds may be left out."], "on DD-RSH-CAM": ["Our DFT code then relaxed the perfect cell and three of the defect's structures in DD-RSH-CAM, on the same lattice. The perfect cell's atoms hardly moved. The valence-band top is the perfect cell's highest level, moved by DD-RSH-CAM's step from its k-point to the true top, and the gap of 2.0 eV is DD-RSH-CAM's by our DFT code. DD-RSH-CAM's share of exact exchange falls from 100% at short range to 11% at long range, which is the inverse of the crystal's electronic permittivity, and is half way between at 0.3 Å.", "At each structure's end our DFT code searched for a lower electronic state, with the net spin free. The atoms were held in that search, so it can miss a state that is lower only once they have moved. For the states that count it found none more than 0.03 eV lower.", "With r²SCAN, VASP also relaxed the states that are stable or nearly so in a larger supercell, of 128 atoms whose images lie 12.8 Å apart, and corrected them likewise. That changed their energies by −0.17 eV at +1 and −0.10 eV at −1. In that cell they and the perfect crystal were last relaxed with four k-points in place of one, which by itself changed their energies by up to 0.01 eV, except that a state with a trapped or a widely spread carrier kept one, and takes that change from a state without it. DD-RSH-CAM wasn't run in that cell, and its energies at those charges are given the same changes. Any other charge takes the change of the nearest one that was repeated.", "Its levels in DD-RSH-CAM aren't settled, since at a charge of +1 a carrier has a wide orbital, which in so small a cell gains up to 0.2 eV too much by exchange with itself.", "Counting from the valence-band top, the study from r²SCAN's energies, in HSE06's gap of 2.0 eV, has (0/−1) shallow, about 0.1 eV from the valence-band top by a hydrogen-like model.", "These further numbers aren't settled. A state at a charge of 0 isn't counted, since some of the charge is in a band. If it is counted, then by DD-RSH-CAM's own states, at +1, 0 and −1, (+1/0) lies 0.09 eV above the valence-band top, and (0/−1) lies 0.33 eV above the valence-band top. The energy of so spread a hole depends on the cell. At its one k-point, the perfect crystal's highest filled level lies 0.37 eV below the valence-band top, and the hole gains up to 0.25 eV by exchange with itself."]}, "run_times": ["HSE06 single point, with a search for lower states, in our DFT code (54 atoms): 9 s on one H200.", "HSE06 relaxation, with a search for lower states, in our DFT code, 4 runs (54 atoms): 8 to 11 s each on one H200.", "HSE06 band edges of the host in our DFT code (2 atoms): 10 s on 16 vCPUs (Intel Xeon).", "DD-RSH-CAM single point, with a search for lower states, in our DFT code (54 atoms): 14 s on one H200.", "DD-RSH-CAM relaxation, with a search for lower states, in our DFT code, 4 runs (54 atoms): 11 to 15 s each on one H200.", "DD-RSH-CAM band edges of the host in our DFT code (2 atoms): 12 s on 16 vCPUs (Intel Xeon).", "HSE06 single point of a reference in our DFT code, 2 runs (4 atoms): 16 s each on 8 vCPUs (AMD EPYC).", "r²SCAN single point, with a search for lower states, in our DFT code, 2 runs (54 atoms): 24 to 25 s each on 8 vCPUs (AMD EPYC, Intel Xeon).", "r²SCAN single point of a reference in our DFT code, 2 runs (4 atoms): 3 to 4 s each on 8 vCPUs (AMD EPYC)."]}